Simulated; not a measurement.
{"film": "amorphous In–Ga–Zn oxide (In:Ga:Zn = 1:2:1)", "defect": "one H in an oxygen vacancy", "method": "Plane-wave PAW DFT in VASP 6.6.1, with the potentials In_d, Ga_d_GW, Zn, O and H, at 450 eV, in a periodic amorphous cell of about 72 metal atoms, made self-consistent at the one k-point (¼, ¼, ¼). Each run begins with a rough one in PBEsol, which in a charged cell gives a BRMIX warning, as it starts from neutral atoms. Every run is a single point at a structure that r²SCAN relaxed in our DFT code, in a cell that a learned potential had quenched. A defect's structure is a minimum from a search about one site. It needn't be the lowest there, nor its charge the stable one. The cell has one defect for about 100 O, and a uniform background cancels any charge. Its O are matched to the perfect film's by the least movement, which also names any vacant site, and a distance from the defect is from the nearest of that site and its H. r²SCAN and LAK are meta-GGAs, and HSE06 is a screened hybrid. A hyperfine coupling, as ESR or ENDOR sees it, is between the cell's one unpaired electron and a nucleus, with the atoms at rest, scalar relativity and no spin–orbit coupling. It has an isotropic (Fermi contact) part and a dipolar one, and its principal values include both. The core's polarisation is included for O, and left out for the metals. The nuclear g-factors are 5.586 for ¹H, −0.758 for ¹⁷O, 1.231 for ¹¹⁵In, 1.344 for ⁶⁹Ga and 0.350 for ⁶⁷Zn, from PySCF's table. An atom's spin is that within its own sphere, so the atoms' spins add up to less than one, and H's small sphere holds only about 37% of a neutral H atom's. The spread is the share of the atoms over which the spin lies, by the participation ratio of their spins' sizes. The pattern's standard deviation is that in field of all the ESR lines together, resolved splittings included, from the couplings of all the cell's In, Ga and H, taken as those isotopes, over all directions, at a g of 2 and in a much greater field. It isn't one line's width, and where one nucleus gives most of it, ESR may see separate lines. In, Ga and Zn count as bonded to O within 2.65, 2.35 and 2.5 Å, and to H within 2.45, 2.2 and 2.25, and H to O within 1.3.", "film's_making": "The film is modelled by 8 cubic, periodic and stoichiometric cells of 171 atoms, with no surface and no hydrogen of their own. A learned potential cooled each from a melt, at 10 K/ps from 1,900 to 700 K, at no pressure. r²SCAN relaxed the cells to zero pressure, though a cube keeps a shear stress of about 1 GPa, and aged them: it put a vacancy (neutral, and +2) or a proton at each O, or a hydride beside each metal atom, relaxed, undid that and relaxed again, and kept any form that was over 0.04 eV lower with no O–O or metal–metal bond. A wider search can still find lower ones. A sputtered or ALD film isn't made so, and its structure may differ.", "known_errors": "Such a form is almost never the stable one, and many sites have none. Of about 2,100, 99% lay over the mean of the two neighbouring charges in HSE06, and a neutral H atom by 1.7 to 3.2 eV. In eight small radicals in r²SCAN, each element's largest principal values were on average within 3% of those of PySCF with all electrons. In another, whose spin lies in a p orbital of O, r²SCAN's isotropic part there was 50% too large, and HSE06's 4%. At a Zn with spin in its d shell, the core's term that is left out can exceed the isotropic coupling. In six defects' cells in r²SCAN, four k-points moved the largest isotropic coupling by at most 3%, though in three the gap closed, so a larger cell, which wasn't tried, might not hold the electron so. LAK's and HSE06's values are at r²SCAN's structure, and would differ at their own. No second code has repeated a film.", "lab_check": "Against the largest principal values at ten nuclei, of interstitial Zn in ZnSe, H in CaF₂, muonium in MgO and the radicals ZnH, GaO and InO, HSE06's median miss was 5%, with eight within 30%, which passes our bars of 15% and three quarters. r²SCAN's was 5%, and LAK's 6%. But the only Ga and In among them, in GaO and InO, were 46 and 68% too small in HSE06, 30 and 44% in r²SCAN, and 10 and 12% in LAK. We found no measured coupling of a vacancy, or in a film.", "series": "Hyperfine couplings: single H atoms in oxygen vacancies in amorphous In–Ga–Zn oxide (In:Ga:Zn = 1:2:1)", "cell": {"name": "cell 6, site 138", "atoms_with_no_defect": "In18 Ga36 Zn18 O99", "side_Å": 13.02, "film's_density_g/cm³": 5.66}, "charge": "0", "hydrogen_is": "H on metal", "metals_about_the_vacant_site_in_the_perfect_film": "InGa2", "atoms_within_4_Å_of_the_defect_or_described_below,_by_their_numbers_in_this_cell,_xyz_in_Å": "the vacant site: -0.09 0.32 -0.33; H 170: 0.00 0.00 0.00; Ga 51: 1.43 0.13 0.80; Ga 26: -0.78 -1.34 -0.97; O 73: 0.34 -1.01 -2.45; O 137: 2.38 0.84 -0.63; O 126: -1.05 -0.19 2.41; O 129: -2.54 -0.71 -0.29; O 136: -0.47 -2.61 0.35; O 163: 1.36 1.36 2.16; O 157: 2.21 -1.40 1.41; Zn 56: -1.35 2.79 -1.50; O 93: -2.52 2.09 0.12; Ga 29: -2.08 1.29 1.85; O 151: 0.41 3.08 -1.93; Ga 30: -3.19 0.78 -1.12; O 113: -2.21 1.33 -2.57; In 16: 2.19 2.86 -0.91; Zn 58: 0.38 0.55 3.60; O 111: -1.65 -2.60 -2.12; O 116: 3.08 -1.91 -1.35; In 4: 1.65 -0.14 -3.76; Ga 22: -1.54 -1.83 3.09; In 8: -0.61 4.30 2.26; In 11: 4.54 4.77 0.25; In 1: 5.93 2.86 2.52; O 168: 4.02 3.14 1.55; O 118: 2.99 3.08 -2.96", "electrons": "one more than O²⁻, OH⁻, H⁻ and H₂ need", "spin's_spread": {"r²SCAN": 0.039, "LAK": 0.037, "HSE06": 0.032}, "atom_with_the_most_spin_in_its_sphere": {"r²SCAN": "In 16", "LAK": "In 16", "HSE06": "In 16"}, "nuclei,_which_are_any_H_and_the_atoms_with_the_most_spin_or_contact_density": [{"nucleus": "¹H of atom 170", "neighbours_(and_how_many_O_each_metal_has)": "Ga at 1.64 Å (3 O), Ga at 1.83 Å (4 O); nearest O at 2.60 and 2.64 Å", "spin_in_s,_p_and_d": {"r²SCAN": "0.002 0.000 0.000", "LAK": "0.002 0.000 0.000", "HSE06": "0.002 0.000 0.000"}, "isotropic_coupling_MHz": {"r²SCAN": 8.0, "LAK": 6.7, "HSE06": 5.9}, "principal_values_MHz": {"r²SCAN": [7.3, 7.5, 9.2], "LAK": [6.0, 6.2, 7.9], "HSE06": [5.1, 5.4, 7.1]}}, {"nucleus": "¹¹⁵In of atom 16", "neighbours": "O at 2.05, 2.07, 2.21 and 2.46 Å; nearest metal Ga at 3.00 Å", "from_the_defect_Å": 3.46, "in_the_perfect_film": "O at 2.05, 2.07, 2.15, 2.18 and 2.20 Å; nearest metal In at 3.05 Å", "moved_from_there_Å": 2.59, "spin_in_s,_p_and_d": {"r²SCAN": "0.163 0.082 -0.001", "LAK": "0.175 0.091 -0.005", "HSE06": "0.192 0.083 0.001"}, "isotropic_coupling_MHz": {"r²SCAN": 5231, "LAK": 5445, "HSE06": 5520}, "principal_values_MHz": {"r²SCAN": [5147, 5153, 5394], "LAK": [5351, 5358, 5627], "HSE06": [5430, 5434, 5695]}}, {"nucleus": "¹⁷O of atom 168", "neighbours_(and_how_many_O_each_metal_has)": "Zn at 1.90 Å (4 O), In at 2.15 Å (5 O), In at 2.16 Å (6 O)", "from_the_defect_Å": 5.32, "in_the_perfect_film": "Zn at 1.89 Å (4 O), In at 2.10 Å (5 O), In at 2.15 Å (6 O)", "moved_from_there_Å": 0.11, "spin_in_s,_p_and_d": {"r²SCAN": "0.008 0.048 0.000", "LAK": "0.008 0.052 0.000", "HSE06": "0.008 0.046 0.000"}, "isotropic_coupling_MHz": {"r²SCAN": -69.9, "LAK": -72.2, "HSE06": -71.4}, "principal_values_MHz": {"r²SCAN": [-60.2, -60.6, -88.9], "LAK": [-62.8, -62.9, -90.9], "HSE06": [-61.3, -62.0, -90.9]}}, {"nucleus": "¹⁷O of atom 118", "neighbours_(and_how_many_O_each_metal_has)": "Ga at 1.82 Å (4 O), In at 2.21 Å (4 O), In at 2.24 Å (6 O)", "from_the_defect_Å": 4.9, "in_the_perfect_film": "Ga at 1.81 Å (4 O), Ga at 1.93 Å (4 O), In at 2.18 Å (6 O)", "moved_from_there_Å": 0.11, "spin_in_s,_p_and_d": {"r²SCAN": "0.007 0.047 0.000", "LAK": "0.007 0.050 0.000", "HSE06": "0.007 0.048 0.000"}, "isotropic_coupling_MHz": {"r²SCAN": -61.0, "LAK": -61.9, "HSE06": -63.7}, "principal_values_MHz": {"r²SCAN": [-51.5, -51.7, -79.7], "LAK": [-52.7, -53.0, -80.1], "HSE06": [-53.9, -54.1, -83.2]}}, {"nucleus": "¹¹⁵In of atom 11", "neighbours": "O at 2.07, 2.09, 2.11, 2.15 and 2.34 Å; nearest metal Ga at 3.10 Å", "from_the_defect_Å": 6.45, "in_the_perfect_film": "O at 2.05, 2.08, 2.10, 2.10 and 2.33 Å; nearest metal Ga at 3.07 Å", "moved_from_there_Å": 0.11, "spin_in_s,_p_and_d": {"r²SCAN": "0.007 0.007 0.007", "LAK": "0.005 0.006 0.007", "HSE06": "0.008 0.008 0.007"}, "isotropic_coupling_MHz": {"r²SCAN": 204, "LAK": 146, "HSE06": 205}, "principal_values_MHz": {"r²SCAN": [188, 190, 234], "LAK": [128, 130, 179], "HSE06": [188, 190, 238]}}, {"nucleus": "¹¹⁵In of atom 8", "neighbours": "O at 2.00, 2.10, 2.16, 2.17 and 2.27 Å; nearest metal Zn at 3.10 Å", "from_the_defect_Å": 4.78, "in_the_perfect_film": "O at 2.01, 2.09, 2.13, 2.16 and 2.27 Å; nearest metal Ga at 3.10 Å", "moved_from_there_Å": 0.11, "spin_in_s,_p_and_d": {"r²SCAN": "0.010 0.006 0.001", "LAK": "0.009 0.007 0.001", "HSE06": "0.010 0.007 0.001"}, "isotropic_coupling_MHz": {"r²SCAN": 293, "LAK": 246, "HSE06": 264}, "principal_values_MHz": {"r²SCAN": [286, 286, 307], "LAK": [239, 239, 261], "HSE06": [256, 256, 279]}}, {"nucleus": "¹¹⁵In of atom 1", "neighbours": "O at 2.15, 2.16, 2.19, 2.22, 2.27 and 2.29 Å; nearest metal Ga at 2.99 Å", "from_the_defect_Å": 7.05, "in_the_perfect_film": "O at 2.15, 2.15, 2.19, 2.23, 2.27 and 2.30 Å; nearest metal Ga at 3.01 Å", "moved_from_there_Å": 0.07, "spin_in_s,_p_and_d": {"r²SCAN": "0.006 0.003 0.001", "LAK": "0.006 0.003 0.001", "HSE06": "0.005 0.003 0.001"}, "isotropic_coupling_MHz": {"r²SCAN": 178, "LAK": 151, "HSE06": 152}, "principal_values_MHz": {"r²SCAN": [174, 174, 185], "LAK": [147, 148, 159], "HSE06": [148, 148, 159]}}], "ESR_pattern's_standard_deviation_mT": {"whole": {"r²SCAN": 538.9, "LAK": 560.1, "HSE06": 568.0}, "without_the_nucleus_that_adds_most": {"r²SCAN": 45.7, "LAK": 37.3, "HSE06": 41.5}}, "run_times": ["r²SCAN single point with spin, and hyperfine couplings, in VASP (171 atoms): 2,463 s on 16 vCPUs (AMD EPYC).", "LAK single point with spin, and hyperfine couplings, in VASP (171 atoms): 3,172 s on 16 vCPUs (AMD EPYC).", "HSE06 single point with spin, and hyperfine couplings, in VASP (171 atoms): 4,079 s on 32 vCPUs (Intel Xeon)."]}